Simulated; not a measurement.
{"formula": "BaVO(H2PO4)(PO4)·H2O", "space_group": "P2_1/c", "property": "refractive index and optical absorption", "method": {"name": "r²SCAN+U by independent particles, moved to HSE06's gap, without excitons, local fields, phonons or spin–orbit coupling", "program": "dft", "known_error": "We have no test on magnets, and in our tests on 54 other crystals with direct gaps over 1.2 eV, it missed the refractive index measured below the gap by 3% on average."}, "notes": ["In a magnet one shift for all transitions is crude, and those within an ion's own shell, which colour many such crystals, are missing.", "The onsets share the error of HSE06's gap. In our tests on seven magnetic oxides of Ti or V, HSE06's gap was 0.9 to 2.2 eV wider than the measured one.", "Coordinates of k are in the reciprocal axes of the conventional cell.", "The remaining notes are on the crystal's structure and ground state.", "r²SCAN+U can choose the wrong magnetic order, or give one to a crystal that really has none.", "A U can give moments to a compound with one d electron that really has none, as it does the metal SrVO₃, and VO₂, whose ions really pair."], "caution": "Some of these results are doubtful; see the notes after them.", "structure": {"cell": {"a": 10.879, "b": 6.415, "c": 13.975, "beta": 127.23}, "sites": [["Ba", "4e", 0.2058, 0.1393, 0.0525], ["V", "4e", 0.1855, 0.0167, 0.3175], ["H", "4e", 0.0698, 0.6651, 0.9506], ["H", "4e", 0.1408, 0.6432, 0.0859], ["H", "4e", 0.3614, 0.6603, 0.4727], ["H", "4e", 0.38, 0.5833, 0.2262], ["P", "4e", 0.1595, 0.5026, 0.2632], ["P", "4e", 0.4622, 0.6182, 0.1148], ["O", "4e", 0.0172, 0.0127, 0.337], ["O", "4e", 0.0737, 0.0114, 0.1729], ["O", "4e", 0.0881, 0.743, 0.0186], ["O", "4e", 0.2005, 0.1785, 0.8503], ["O", "4e", 0.2166, 0.7014, 0.3416], ["O", "4e", 0.2345, 0.0256, 0.7], ["O", "4e", 0.3276, 0.0153, 0.52], ["O", "4e", 0.3815, 0.0323, 0.3374], ["O", "4e", 0.4379, 0.6542, 0.5633], ["O", "4e", 0.4675, 0.6479, 0.2293]], "relaxed_in": "r²SCAN+U (U = 1 eV on V)", "starting_structure": "a calculated one from the Materials Project"}, "values": {"refractive_index_at_long_wavelengths": 1.69, "electronic_permittivity": 2.85, "refractive_index_at_589_nm": 1.71, "refractive_index_at_589_nm_by_polarisation": {"along b": 1.66, "at 4° from a": 1.67, "nearly perpendicular to the ab plane": 1.79}, "birefringence_at_long_wavelengths": 0.115, "birefringence_at_589_nm": 0.123, "abbe_number": 53, "onset_of_direct_absorption_at_1_per_μm_eV": 4.02, "onset_above_band_gap_eV": 0.11, "onset_of_direct_absorption_at_10_per_μm_eV": 6.16, "direct_absorption_at_589_nm_per_μm": 0, "efficiency_of_an_ideal_solar_cell_0.5_μm_thick_by_direct_absorption_percent": 0.0}, "ground_state": {"method": "r²SCAN+U", "program": "dft", "energy_above_hull_meV_per_atom": 0, "magnetic_order": "ferromagnetic", "kind_of_order_is_decided_in_this_method": false}, "notes_on_the_results": {"notes": ["Every transition is moved up by 1.71 eV, which makes the least direct gap 3.94 eV, as in HSE06. The band gap in HSE06 is 3.91 eV, and without phonons nothing is absorbed between the two.", "The transition across r²SCAN+U's least direct gap, at the zone-boundary point k = (0.5, 0, 0), is forbidden or nearly so: its Kane energy 2|p|²/m is under 0.01 eV. The first transition at that point whose mean Kane energy is 1 eV or more lies 3.00 eV higher.", "Some polarisation reaches 1 per μm at 4.01 eV, but from 4.24 to 5.52 eV none does, and only at 5.57 eV do they all. The first polarisation lies along b and the last along c, 90° apart. In between, the strongest absorption falls back to 0.00 per μm, at 4.38 eV.", "Up to 11 eV, the mean ε₂, smoothed by 0.1 eV, has peaks of 1.9 at 7.7 eV, 1.6 at 8.7 eV and 2.3 at 10.7 eV.", "A weaker band lies below the main absorption, and the onset at 1 per μm may be either's.", "The remaining notes are on the crystal's structure and ground state.", "The magnetic order is undecided, since the lowest states are too close to rank with confidence."]}, "run_times": {"this_property": ["HSE06 single point with band energies (72 atoms, 12 k-points, bands at 6 k-points, spin-polarised): 78 s on 32 vCPUs (AMD EPYC).", "r²SCAN+U single point with independent-particle optics (72 atoms, 72 k-points, 418 bands, k·p interpolation between the k-points, spin-polarised): 4.1 min on 16 vCPUs (AMD EPYC).", "r²SCAN+U single point with independent-particle optics (72 atoms, 72 k-points, 1 k-point for the optics, 135 empty bands, spin-polarised): 4.0 min on 16 vCPUs (AMD EPYC).", "Together these used 2.8 vCPU-hours."]}}